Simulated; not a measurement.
{"formula": "La2Ag2O2SeS", "space_group": "P4mm", "property": "electronic permittivity and Born charges", "method": {"name": "HSE06 perturbation theory, with the ions held, on the structure from r²SCAN", "program": "dft", "known_error": "In our tests of HSE06 on 19 crystals without moments, the electronic permittivity was typically 2% from the measured one, and at worst 35% too low."}, "notes": ["The indices and the reflectance, at normal incidence, hold well below the gap and above the vibrations, and the polarisability is by Clausius and Mossotti's relation. A single permittivity is a mean over directions, and the single index and the reflectance follow from the mean electronic permittivity. The principal indices are listed lowest first, and the birefringence is their spread.", "Tensors have x along a and y in the plane of a and b, and a Born tensor is that of the atom at its site's listed position, with a row for each direction of the field. An element's sites are numbered in the structure's order.", "The structure's stability wasn't tested in HSE06.", "The remaining notes are on the crystal's structure and ground state.", "r²SCAN puts Cu's and Ag's filled d levels too high, so such a compound's gap is typically 0.6 to 1.1 eV too narrow, and can close."], "structure": {"cell": {"a": 4.099, "c": 9.262}, "sites": [["Ag", "2c", 0.5, 0, 0], ["La", "1a", 0, 0, 0.3545], ["La", "1b", 0.5, 0.5, 0.6179], ["O", "2c", 0.5, 0, 0.4868], ["Se", "1a", 0, 0, 0.7983], ["S", "1b", 0.5, 0.5, 0.1865]], "relaxed_in": "r²SCAN", "starting_structure": "a calculated one from the Open Quantum Materials Database"}, "values": {"electronic_permittivity": 6.1, "refractive_index": 2.47, "principal_refractive_indices": [2.417, 2.495, 2.495], "birefringence": 0.078, "reflectance_below_the_gap": 0.179, "electronic_polarisability_Å3_per_formula_unit": 23.4, "electronic_permittivity_tensor": [[6.22, 0, 0], [0, 6.22, 0], [0, 0, 5.84]], "born_charges_e": [{"site": "Ag", "mean": 1.03, "tensor": [[1.1, 0, 0], [0, 1.15, 0], [0, 0, 0.84]]}, {"site": "La1", "mean": 4.62, "tensor": [[4.59, 0, 0], [0, 4.59, 0], [0, 0, 4.68]]}, {"site": "La2", "mean": 4.54, "tensor": [[4.57, 0, 0], [0, 4.57, 0], [0, 0, 4.47]]}, {"site": "O", "mean": -3.19, "tensor": [[-3.09, 0, 0], [0, -3.12, 0], [0, 0, -3.37]]}, {"site": "Se", "mean": -2.3, "tensor": [[-2.49, 0, 0], [0, -2.49, 0], [0, 0, -1.93]]}, {"site": "S", "mean": -2.52, "tensor": [[-2.7, 0, 0], [0, -2.7, 0], [0, 0, -2.16]]}]}, "ground_state": {"method": "r²SCAN", "program": "dft", "energy_above_hull_meV_per_atom": 1, "magnetic_order": "none"}, "run_times": {"this_property": ["HSE06 single point (8 atoms, 32 k-points): 12 s on 16 vCPUs (Intel Xeon).", "HSE06 DFPT permittivity and Born charges with their ground state (8 atoms, 32 k-points, 128-point k-mesh for the field's response in a reduced basis, 864-point k-mesh for the sum of the electric susceptibility, 18-point k-mesh for the exact exchange in that response): 12 min on 32 vCPUs (Intel Xeon).", "Together these used 6.2 vCPU-hours."]}}